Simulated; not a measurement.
{"formula": "C10H5N3O2", "space_group": "Pna2_1", "property": "Bader charges", "method": {"name": "r²SCAN+rVV10, with Bader's analysis of the density", "program": "our DFT code", "known_error": "In our tests on over 100 crystals, our DFT code's and VASP's mean charges of an element differed by 0.01 e in the median, and by about 0.3 e at most, in perchlorates, where our DFT code's match a calculation with all the electrons."}, "notes": ["Sites are numbered by element in the order of the structure's list, and are given only where an element's atoms differ by 0.05 e or more.", "A Bader charge is not an oxidation state: in a salt it's usually smaller, and in an alloy it also counts how the atoms share the space.", "Our own script averages the atoms' charges, and gives any maximum of the density on a bond between two like atoms of a non-metal or metalloid to those atoms.", "The remaining notes are on the crystal's structure and ground state.", "In a crystal of molecules, the gap in r²SCAN+rVV10 was typically 35 to 45% narrower than by G₀W₀ in our tests."], "structure": {"cell": {"a": 19.302, "b": 3.676, "c": 11.745}, "sites": [["C", "4a", 0.0234, 0.2182, 0], ["C", "4a", 0.03, 0.1053, 0.1153], ["C", "4a", 0.0322, 0.6016, 0.4552], ["C", "4a", 0.079, 0.1105, 0.9278], ["C", "4a", 0.0965, 0.4973, 0.5086], ["C", "4a", 0.1134, 0.5674, 0.623], ["C", "4a", 0.1459, 0.3273, 0.4378], ["C", "4a", 0.1778, 0.4765, 0.6647], ["C", "4a", 0.2104, 0.2313, 0.4794], ["C", "4a", 0.225, 0.3089, 0.5925], ["H", "4a", 0.0285, 0.5399, 0.365], ["H", "4a", 0.0773, 0.6968, 0.6803], ["H", "4a", 0.133, 0.2722, 0.3497], ["H", "4a", 0.1909, 0.532, 0.7523], ["H", "4a", 0.2485, 0.099, 0.4263], ["O", "4a", 0.1701, 0.5102, 0.0815], ["O", "4a", 0.1933, 0.809, 0.2359], ["N", "4a", 0.0349, 0.0073, 0.2085], ["N", "4a", 0.1236, 0.0076, 0.8705], ["N", "4a", 0.2077, 0.703, 0.1399]], "relaxed_in": "r²SCAN+rVV10", "starting_structure": "a measured one from the Crystallography Open Database"}, "values": {"mean_charges_e": {"C": 0.24, "H": 0.13, "O": -0.48, "N": -0.7}, "charges_of_unlike_sites_e": {"C1": 0.19, "C2": 0.97, "C3": 0.03, "C4": 0.98, "C5": 0.01, "C6": -0.01, "C7": 0.0, "C8": 0.03, "C9": 0.03, "C10": 0.2, "N1": -1.24, "N2": -1.23, "N3": 0.38}, "mean_basin_volumes_Å3": {"C": 9.8, "H": 5.6, "O": 16.0, "N": 16.7}}, "ground_state": {"method": "r²SCAN+rVV10", "program": "our DFT code", "energy_above_hull_meV_per_atom": 488, "magnetic_order": "none"}, "notes_on_the_results": {"notes": ["The remaining notes are on the crystal's structure and ground state.", "Its volume ends 8% smaller than in the measured structure from which it began. The calculation leaves out thermal and zero-point expansion."]}, "run_times": {"this_property": ["Our DFT code, r²SCAN+rVV10 single point with Bader charges (80 atoms, 60 k-points): 66 s on 16 vCPUs (Intel Xeon)."]}}